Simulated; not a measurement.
{"material": "amorphous Al₆₄Si₂₉Mg₇ oxide", "family": "silicate glasses and oxynitrides", "design": {"base": "Al", "second": "Mg", "second_percent": 7, "third": "Si", "third_percent": 29, "fourth": null, "fourth_percent": 0, "nitrogen": 0}, "nominal_atomic_percent": {"Al": 24.52, "Mg": 2.68, "O": 61.69, "Si": 11.11}, "method": "One cell of this glass, which learned potentials quenched from the melt and DFT then relaxed. One cell's values scatter about the glass's. Springs kept the hot anions from pairing. So fast a quench leaves more disorder than a real glass has, and the composition may really crystallise or unmix. VASP then calculated the cells in r²SCAN+rVV10 at one k-point, without spin. A learned potential proposes how the ions follow a strain or a field, and directions in which it slides are pinned. That can leave one cell's modulus a fifth too high. The moduli are Voigt's averages, an upper bound. Neighbours are counted within 1.32 times the cation's usual distance to its three nearest anions, and their means are over the cations. The mean bond length averages each kind of bond's median. The formation energy is from the elements' crystals and molecules, with no correction. The electrons' responses are plain r²SCAN's. The spectrum is of independent electrons on a finer mesh, with the empty bands raised by HSE06's shift. Tauc's line is fitted where α is 30,000 to 200,000 per cm, and no gap is given where it ends well below the cells' lowest transitions. The index is at 633 nm, from ε∞ in a finite field, with that spectrum's dispersion.", "check_against_measurements": {"summary": "Against measurements on dense films and bulk glasses of oxides and oxynitrides, this method's mean error, and its root-mean-square error in a change, were: density 1% low and 5% (45 cases); Young's modulus 18% low and 21% (29 cases); index 1% high and 3% (34 cases); dielectric constant κ 3% low and 37% (76 cases); Tauc gap 13% low and 23% (31 cases, and 1 with no value). Over amorphous materials of all sorts, they were 1% high and 2% for 50 bond lengths, and 1% high and 13% for 53 coordination numbers. No formation energy or thermal conductivity was compared.", "properties": {"density": {"bar": "met", "least_change_taken_as_resolved": "12%"}, "Young's modulus": {"bar": "missed, with an error in a change of 21% (23% among films), against a bar of 11% and 64% for predicting no change", "least_change_taken_as_resolved": "26%"}, "refractive index": {"bar": "missed, with an error in a change of 4.1% among films, against a bar of 3.5% and 19% for predicting no change", "least_change_taken_as_resolved": "7%"}, "dielectric constant κ": {"bar": "missed, with an error in a change of 37% (45% among films), against a bar of 15% and 90% for predicting no change", "least_change_taken_as_resolved": "57%"}, "Tauc gap": {"bar": "missed, with an error in a change of 23%, against a bar of 9% and 39% for predicting no change", "least_change_taken_as_resolved": "26%"}, "mean bond length": {"bar": "missed, with an error in a change of 2.7% among films, against a bar of 2% and 22% for predicting no change", "least_change_taken_as_resolved": "4%"}, "mean coordination number": {"bar": "missed, with an error in a change of 13% (15% among films), against a bar of 10% and 69% for predicting no change", "least_change_taken_as_resolved": "17%"}}}, "atoms_in_the_cell": {"Al": 24, "Mg": 2, "O": 60, "Si": 11}, "density_g_per_cm3": 3.013, "youngs_modulus_gpa": 135.683, "mean_coordination": 4.459, "mean_bond_length_angstrom": 1.776, "formation_energy_ev_per_atom": -3.11, "bulk_modulus_gpa": 99.976, "shear_modulus_gpa": 53.259, "failures": [], "structure_from_the_learned_potential": {"cubic_cell_side_angstrom": 10.287, "positions_angstrom": {"Al": [[4.047, 7.65, 7.567], [9.549, 6.639, 9.109], [6.797, 7.83, 9.372], [3.661, 0.268, 8.272], [4.013, 2.925, 5.139], [5.918, 9.75, 5.951], [8.697, 3.487, 2.937], [7.48, 4.846, 8.274], [9.578, 6.154, 6.43], [2.659, 0.011, 0.967], [4.815, 7.174, 0.574], [9.504, 3.071, 7.645], [1.895, 2.638, 9.224], [7.865, 7.883, 4.149], [6.226, 2.0, 7.346], [8.27, 6.881, 1.136], [5.733, 9.143, 2.781], [0.18, 4.639, 1.193], [1.187, 8.534, 7.754], [9.203, 9.667, 9.447], [0.035, 6.38, 3.329], [7.87, 0.411, 1.988], [2.552, 5.129, 9.313], [10.207, 1.765, 0.381]], "Mg": [[1.46, 1.06, 6.28], [7.227, 4.982, 4.914]], "O": [[1.993, 8.686, 0.993], [2.469, 9.426, 4.767], [6.061, 7.501, 3.807], [4.611, 8.469, 1.693], [6.692, 9.614, 9.607], [0.564, 9.5, 9.088], [5.063, 5.435, 5.096], [6.709, 1.3, 5.66], [1.177, 6.697, 9.473], [3.262, 6.316, 0.312], [5.208, 8.247, 6.425], [6.588, 6.988, 0.736], [7.147, 4.42, 2.825], [3.32, 7.124, 4.047], [3.188, 0.495, 2.551], [1.655, 1.387, 0.409], [5.079, 3.104, 3.801], [1.798, 4.3, 7.914], [0.012, 2.337, 9.008], [8.13, 1.68, 3.191], [6.157, 0.543, 1.511], [0.416, 9.61, 6.439], [7.513, 9.307, 2.969], [10.015, 7.41, 7.545], [9.987, 4.695, 2.998], [7.744, 6.598, 8.568], [4.968, 3.271, 6.674], [8.487, 10.158, 7.874], [0.492, 2.82, 6.385], [4.813, 5.525, 2.573], [5.269, 3.279, 1.246], [8.345, 3.379, 4.848], [3.171, 1.412, 5.095], [5.044, 7.625, 9.137], [7.731, 2.886, 7.731], [5.846, 1.902, 9.401], [0.72, 7.591, 4.327], [2.503, 1.504, 7.953], [2.958, 8.995, 8.119], [8.816, 7.168, 2.751], [3.67, 3.563, 9.46], [6.632, 5.138, 6.789], [9.233, 0.953, 5.49], [1.465, 4.114, 0.108], [6.168, 4.484, 9.374], [8.791, 8.081, 10.157], [9.197, 5.592, 0.321], [8.447, 6.473, 5.133], [2.298, 7.45, 6.512], [9.536, 3.02, 1.384], [5.181, 0.505, 7.327], [4.088, 0.236, 10.066], [1.037, 6.312, 1.782], [2.746, 4.035, 5.393], [4.038, 5.775, 7.638], [9.009, 0.468, 0.634], [5.056, 9.993, 4.246], [9.265, 4.877, 7.777], [7.848, 9.066, 5.605], [0.578, 5.329, 5.652]], "Si": [[2.162, 7.841, 4.954], [9.09, 9.873, 6.416], [5.044, 4.965, 6.695], [3.464, 0.182, 4.068], [8.031, 1.801, 4.855], [5.567, 4.048, 2.608], [1.832, 7.162, 0.645], [5.198, 3.375, 9.94], [4.765, 6.497, 3.899], [5.718, 0.417, 10.239], [1.456, 4.173, 6.315]]}}, "structure_relaxed_by_dft": {"cubic_cell_side_angstrom": 10.27, "positions_angstrom": {"Al": [[4.035, 7.642, 7.554], [9.532, 6.618, 9.081], [6.787, 7.809, 9.351], [3.648, 0.269, 8.257], [4.018, 2.92, 5.139], [5.912, 9.724, 5.946], [8.695, 3.487, 2.933], [7.472, 4.83, 8.262], [9.558, 6.15, 6.408], [2.658, 0.024, 0.964], [4.805, 7.175, 0.57], [9.488, 3.066, 7.628], [1.893, 2.651, 9.204], [7.848, 7.866, 4.135], [6.212, 1.987, 7.344], [8.252, 6.852, 1.131], [5.73, 9.132, 2.774], [0.197, 4.627, 1.185], [1.178, 8.521, 7.756], [9.162, 9.646, 9.434], [0.046, 6.377, 3.308], [7.857, 0.414, 1.988], [2.582, 5.126, 9.266], [10.191, 1.755, 0.376]], "Mg": [[1.462, 1.062, 6.266], [7.195, 4.978, 4.909]], "O": [[1.995, 8.683, 0.989], [2.472, 9.41, 4.766], [6.046, 7.483, 3.79], [4.598, 8.463, 1.693], [6.69, 9.59, 9.6], [0.544, 9.487, 9.082], [5.035, 5.433, 5.104], [6.692, 1.297, 5.659], [1.181, 6.697, 9.43], [3.263, 6.312, 0.297], [5.193, 8.218, 6.401], [6.571, 6.969, 0.734], [7.143, 4.42, 2.813], [3.294, 7.103, 4.029], [3.177, 0.512, 2.55], [1.657, 1.396, 0.407], [5.107, 3.094, 3.82], [1.799, 4.272, 7.897], [0.009, 2.344, 8.994], [8.107, 1.687, 3.183], [6.139, 0.534, 1.519], [0.422, 9.597, 6.431], [7.508, 9.289, 2.963], [9.991, 7.405, 7.522], [9.989, 4.69, 2.993], [7.727, 6.582, 8.541], [4.95, 3.26, 6.685], [8.461, 10.145, 7.858], [0.484, 2.813, 6.363], [4.792, 5.498, 2.573], [5.261, 3.246, 1.252], [8.328, 3.387, 4.845], [3.179, 1.409, 5.1], [5.034, 7.621, 9.116], [7.718, 2.884, 7.716], [5.849, 1.892, 9.386], [0.705, 7.587, 4.323], [2.493, 1.504, 7.939], [2.944, 8.977, 8.12], [8.8, 7.145, 2.742], [3.675, 3.55, 9.437], [6.613, 5.125, 6.786], [9.215, 0.949, 5.466], [1.481, 4.124, 0.098], [6.175, 4.475, 9.378], [8.771, 8.054, 10.14], [9.186, 5.572, 0.311], [8.413, 6.465, 5.129], [2.299, 7.431, 6.509], [9.531, 3.013, 1.382], [5.17, 0.488, 7.324], [4.08, 0.24, 10.045], [1.036, 6.311, 1.764], [2.748, 4.029, 5.378], [4.01, 5.759, 7.661], [8.986, 0.467, 0.631], [5.055, 9.971, 4.242], [9.256, 4.873, 7.762], [7.826, 9.051, 5.591], [0.582, 5.329, 5.641]], "Si": [[2.153, 7.826, 4.951], [9.075, 9.855, 6.401], [5.022, 4.957, 6.702], [3.467, 0.185, 4.064], [8.009, 1.807, 4.847], [5.564, 4.032, 2.606], [1.832, 7.161, 0.625], [5.199, 3.364, 9.928], [4.744, 6.483, 3.892], [5.709, 0.412, 10.224], [1.454, 4.163, 6.296]]}}, "run_times": ["melt and quench on the learned potential PET-MAD-S 1.6 (with VASP's single points, to correct its pressure), 6 runs (97 to 99 atoms): 4,395 to 5,677 s each on 4 vCPUs (AMD EPYC).", "r²SCAN+rVV10 relaxation in VASP, 6 runs (97 to 99 atoms): 194 to 323 s each on 16 vCPUs (AMD EPYC, Intel Xeon).", "r²SCAN response to a field in VASP, 4 runs (97 to 99 atoms): 561 to 1,141 s each on 16 vCPUs (AMD EPYC).", "r²SCAN+rVV10 force constants in VASP, 4 runs (97 to 99 atoms): 345 to 651 s each on 16 vCPUs (AMD EPYC).", "r²SCAN+rVV10 elastic constants in VASP, 6 runs (97 to 99 atoms): 570 to 1,417 s each on 16 vCPUs (AMD EPYC, Intel Xeon).", "HSE06 levels in VASP, 4 runs (97 to 99 atoms): 108 to 166 s each on 16 vCPUs (AMD EPYC).", "r²SCAN optical spectrum in VASP, 4 runs (97 to 99 atoms): 327 to 593 s each on 16 vCPUs (AMD EPYC, Intel Xeon)."]}